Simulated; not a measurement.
{"formula": "ZnVMoO4", "space_group": "C2/c", "property": "Bader charges", "method": {"name": "r²SCAN+U (U = 1 eV on V and 2.7 eV on Mo), with Bader's analysis of the density", "program": "our DFT code", "known_error": "In our tests on over 100 crystals, our DFT code's and VASP's mean charges of an element differed by 0.01 e in the median, and by about 0.3 e at most, in perchlorates, where our DFT code's match a calculation with all the electrons."}, "notes": ["A Bader charge is not an oxidation state: in a salt it's usually smaller, and in an alloy it also counts how the atoms share the space.", "Our own script averages the atoms' charges, and gives any maximum of the density on a bond between two like atoms of a non-metal or metalloid to those atoms.", "The remaining notes are on the crystal's structure and ground state.", "The gap in r²SCAN+U may be too narrow, but a U on Mo or W can also open a gap in a crystal that is really a metal.", "r²SCAN+U can choose the wrong magnetic order, or give one to a crystal that really has none.", "With a U, an order of the d orbitals can distort a crystal far more than it really does."], "caution": "The crystal's structure or ground state is in some doubt; see the notes after the results.", "values": {"mean_charges_e": {"Zn": 1.34, "V": 1.93, "Mo": 1.92, "O": -1.3}, "mean_basin_volumes_Å3": {"Zn": 10.9, "V": 7.9, "Mo": 11.9, "O": 12.1}}, "structure": {"cell": {"a": 8.543, "b": 8.617, "c": 6.031, "beta": 134.48}, "sites": [["Zn", "4e", 0, 0.3756, 0.25], ["V", "4c", 0.25, 0.25, 0], ["Mo", "4a", 0, 0, 0], ["O", "8f", 0.0071, 0.2463, 0.9855], ["O", "8f", 0.2447, 0.0164, 0.9933]], "relaxed_in": "r²SCAN+U (U = 1 eV on V and 2.7 eV on Mo)", "starting_structure": "a calculated one from the Alexandria database"}, "ground_state": {"method": "r²SCAN+U", "program": "our DFT code", "energy_above_hull_meV_per_atom": 7, "magnetic_order": "antiferromagnetic"}, "notes_on_the_results": {"notes": ["The remaining notes are on the crystal's structure and ground state.", "The crystal's structure is within 0.1 Å of space group Imma.", "The crystal's relaxation began in space group Imma with 14 atoms in the primitive cell, and didn't keep that symmetry.", "A U works against bonds between atoms of Mo or W, and favours moments in their place: in our tests with r²SCAN, it removed the pairs of MoO₂'s measured structure, and took the real La₂Mo₂O₇ from 9 to 67 meV per atom above the hull. Here such atoms have moments and lie near enough to bond, so those moments, the structure and any gap may be false, and the crystal may seem more stable than it is."]}, "run_times": {"this_property": ["Our DFT code, r²SCAN+U single point with Bader charges (14 atoms, 6×6×6 k-mesh, spin-polarised): 42 s on 16 vCPUs (AMD EPYC)."]}}